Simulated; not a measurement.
{"formula": "Zr2ZnGe", "space_group": "P2_1/m", "property": "optical response and colour of a metal", "method": {"name": "r²SCAN", "program": "dft", "known_error": "In our tests on 21 metals, its reflectance near 633 nm missed the measured one by 4 percentage points in the median, but by 19 to 28 in copper, TiN and AuAl₂, and in an earlier test by 38 in VN."}, "notes": ["The spectrum is that of independent particles, without local fields or spin–orbit coupling. The free electrons' damping isn't calculated, but taken as 0.1 eV. The transitions between bands are smeared by 0.1 eV, and their lifetimes, which would smooth peaks and dips, are left out.", "A reflectance is a flat surface's at normal incidence, and the colour is that of its mirror reflection in daylight. They and ε are means over polarisations. The film is free-standing and has that mean ε, and the sunlight is AM1.5G. The sphere is far smaller than the wavelength, and a value for a range is a mean over photon energy.", "The lowest plasmon is taken as the first energy at which ε₁ rises through zero with an ε₂ under 2, or under 5 if that zero is sharp. The strongest peak of energy loss can lie far higher. Over 8 eV ε₁ often grazes zero, so the plasmon can be many eV wide, and another zero could have counted. Its energy hasn't been tested against measurement."], "values": {"unscreened_plasma_energy_of_free_electrons_eV": 3.79, "least_unscreened_plasma_energy_over_polarisations_eV": 2.42, "polarisation_of_plasmon_and_onset": "in the direction in which the crystal conducts best", "lowest_plasmon_eV": 16.28, "interband_onset_eV": null, "reflectance_percent": {"450 nm": 42, "550 nm": 43, "633 nm": 45, "650 nm": 45}, "permittivity_at_633_nm": {"ε1": 5.3, "ε2": 15}, "interband_ε2": {"0.5 eV": 32, "0.75 eV": 24, "1 eV": 20, "1.25 eV": 18, "1.5 eV": 14, "2 eV": 14, "3 eV": 13, "5 eV": 9.5}, "colour_CIELAB": {"L*": 72, "a*": 1, "b*": 1, "C*": 2}, "sunlight_absorbed_by_an_opaque_piece_percent": 51, "daylight_through_a_10_nm_film_percent": 31, "width_of_hyperbolic_range_eV": 0.0, "absorption_of_a_small_sphere_in_water_um2_per_um3": {"400 to 700 nm": 14, "700 to 1350 nm": 7.4}, "mean_interband_ε2_from_800_to_2500_nm": 21}, "structure": {"cell": {"a": 5.444, "b": 3.801, "c": 7.766, "beta": 110.01}, "sites": [["Zr", "2e", 0.2118, 0.25, 0.4263], ["Zr", "2e", 0.7188, 0.25, 0.9296], ["Zn", "2e", 0.6253, 0.25, 0.2907], ["Ge", "2e", 0.1337, 0.25, 0.7907]], "relaxed_in": "r²SCAN", "starting_structure": "a calculated one from the Alexandria database"}, "ground_state": {"method": "r²SCAN", "program": "dft", "energy_above_hull_meV_per_atom": 31, "magnetic_order": "none"}, "notes_on_the_results": {"notes": ["The free electrons' plasma energy is 3.79 eV (5.2 along b, 3.2 at 4° from a and 2.4 nearly perpendicular to the ab plane). The plasmon is given for light polarised in the direction in which the crystal conducts best. That polarisation's ε₁ first rises through zero at 1.52 eV, but with an ε₂ of 14 that is too damped to count as a plasmon. The lowest zero that is sharp, or has little loss, is the plasmon at 16.28 eV.", "Up to 8 eV, the mean ε₂ of the transitions between bands has a local peak of 11 at 6.4 eV. For light polarised in the direction in which the crystal conducts best, the ε₂ of the transitions between bands is already over 1 at 0.3 eV, the lowest energy that is looked at, so no onset is given. A clear window, in which it stays under 1 just above the plasmon, is looked for only where the plasmon lies under 5 eV.", "At 633 nm, depending on the polarisation, the reflectance runs from 42 to 49%, a contrast of 7 points.", "The absorption of a small sphere of it in water has no strong, clear peak between 0.5 and 5 eV, but rises to 40 μm² per μm³ by 5 eV. The sphere's plasmon needs ε₁ near −3.5 and a small ε₂.", "From 0.47 eV to 1.51 eV, ε₁ is negative for one polarisation and positive for another, and that is the widest of several such stretches. But to count as hyperbolic it has to be larger in size than ε₂ in both, and no such range is 0.05 eV wide. Within that stretch it comes nearest at 0.92 eV, where ε is −9.6 + 13i along b and 11 + 28i at 40° from c."]}, "run_times": {"this_property": ["r²SCAN single point with independent-particle optics (8 atoms, 378 k-points, 189-point k-mesh for the optics, 117 bands, k·p interpolation between the k-points): 85 s on 4 vCPUs (AMD EPYC)."]}}